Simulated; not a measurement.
{"film": "amorphous In–Ga–Zn oxide (In:Ga:Zn = 2:1:1)", "defect": "one H in an oxygen vacancy", "method": "Plane-wave PAW DFT in VASP 6.6.1, with the potentials In_d, Ga_d_GW, Zn, O and H, at 450 eV, in a periodic amorphous cell of about 72 metal atoms, made self-consistent at the one k-point (¼, ¼, ¼). Each run begins with a rough one in PBEsol, which in a charged cell gives a BRMIX warning, as it starts from neutral atoms. Every run is a single point at a structure that r²SCAN relaxed in our DFT code, in a cell that a learned potential had quenched. A defect's structure is a minimum from a search about one site. It needn't be the lowest there, nor its charge the stable one. The cell has one defect for about 100 O, and a uniform background cancels any charge. Its O are matched to the perfect film's by the least movement, which also names any vacant site, and a distance from the defect is from the nearest of that site and its H. r²SCAN and LAK are meta-GGAs, and HSE06 is a screened hybrid. A quadrupole coupling, as NMR sees it, is C_Q = eQV_zz/h, where V_zz is the largest principal value in size of the electric field gradient at the nucleus, with the atoms at rest and no spin. η is that tensor's asymmetry, from 0 to 1, and near 1 the sign of C_Q means little. Q is 2.85783 for ²H, −25.58 for ¹⁷O, 772 for ¹¹⁵In, 107 for ⁷¹Ga and 122 for ⁶⁷Zn, in mb (Pyykkö, Mol. Phys. 116, 1328, 2018), the last good to 8%. The cores are frozen, so their polarisation is left out. The atoms described are any H, any hydroxyl's O, the nearest metal to any H on metal and, where electrons are trapped, the nearby metal or pair of metals whose spheres gain most s electrons in r²SCAN. Beside an H, those must also match the metals that hold the electrons in our DFT code. If that leaves no O or no metal, the most changed one is added, which is that within 4 Å whose 1s level the defect moves most, up or down. In, Ga and Zn count as bonded to O within 2.65, 2.35 and 2.5 Å, and to H within 2.45, 2.2 and 2.25, and H to O within 1.3.", "film's_making": "The film is modelled by 8 cubic, periodic and stoichiometric cells of 171 atoms, with no surface and no hydrogen of their own. A learned potential cooled each from a melt, at 10 K/ps from 1,900 to 700 K, at no pressure. r²SCAN relaxed the cells to zero pressure, though a cube keeps a shear stress of about 1 GPa, and aged them: it put a vacancy (neutral, and +2) or a proton at each O, or a hydride beside each metal atom, relaxed, undid that and relaxed again, and kept any form that was over 0.04 eV lower with no O–O or metal–metal bond. A wider search can still find lower ones. A sputtered or ALD film isn't made so, and its structure may differ.", "known_errors": "Against PySCF's r²SCAN with all electrons in 11 small molecules, the gradients at In, Ga and Zn were on average 10 to 12% too small with the usual potentials, and 2 to 4% with semicore ones, which free the next s and p shells. With either they were about 4% too small at O, and 3% too large at H. In four cells of amorphous InGaZnO₄, semicore potentials raised In's by 10%, Ga's by 9% and Zn's by 4%. No value here is corrected for that. In five defects' cells with the usual potentials, a cutoff of 600 eV or four k-points moved an element's in r²SCAN by under 1% on average. No larger cell was tried, and no second code has repeated a film.", "lab_check": "Against seven measured couplings of Zn, Ga and O in crystalline oxides and hydroxides, r²SCAN's median miss was 20%, which misses our bar of 15%, LAK's 20% and HSE06's 18%. r²SCAN's were 20 to 26% too small at three Ga, 43% at the one Zn, and up to 17% too large at three O. With semicore potentials, which we tried afterwards, its median miss was 18%. We found none at In or H, or in a film.", "series": "Quadrupole couplings: single H atoms in oxygen vacancies in amorphous In–Ga–Zn oxide (In:Ga:Zn = 2:1:1)", "cell": {"name": "cell 5, site 146", "atoms_with_no_defect": "In36 Ga18 Zn18 O99", "side_Å": 13.19, "film's_density_g/cm³": 6.1}, "charge": "−1", "hydrogen_is": "H on metal", "metals_about_the_vacant_site_in_the_perfect_film": "InGaZn", "atoms_within_4_Å_of_the_defect_or_described_below,_by_their_numbers_in_this_cell,_xyz_in_Å": "the vacant site: -0.55 3.30 1.67; H 170: 0.00 0.00 0.00; Ga 42: -0.45 -0.55 1.48; In 7: -0.59 2.59 3.70; O 143: 0.63 4.32 3.40; In 11: -0.61 0.14 -2.26; O 104: 0.33 1.03 2.41; O 109: -1.85 3.80 -0.50; O 147: -0.65 -2.49 0.40; Zn 54: 2.12 0.85 1.29; O 161: 1.75 2.65 0.59; In 20: 1.84 4.41 1.63; O 98: 2.10 -1.36 1.23; O 135: -2.34 -0.42 1.46; O 128: -2.40 3.95 3.90; In 32: 1.29 -2.87 -0.11; O 75: -2.42 1.17 -1.71; Ga 39: -2.61 5.31 0.01; O 141: -2.47 -1.53 -1.72; O 153: -0.03 -1.51 3.04; O 113: 0.65 2.61 -2.11; In 29: -3.42 -0.08 -0.35; O 123: -1.27 6.50 0.53; O 119: 2.67 -0.03 -2.32; O 96: -1.99 1.07 4.08; O 72: 1.22 -2.61 -2.21; O 90: 1.01 5.09 -1.11; Ga 37: -1.76 -3.08 -0.95; O 139: -3.91 5.06 1.36; Ga 44: 2.11 3.43 -1.06; Ga 40: 0.48 6.55 -0.10; O 140: 1.68 6.42 1.33; Ga 38: -3.56 5.21 3.20; O 154: 1.03 1.88 4.99; Zn 65: 1.84 1.52 -3.14; O 164: 3.91 0.36 0.45", "about_this_form": ["A wider search in r²SCAN has since found a lower form at this site and charge.", "In r²SCAN this form's highest filled level lies over the conduction edge or within 0.3 eV of it, so in a larger cell the band may take its electrons.", "Its H is bonded as at charge +1, and metals nearby trap the two further electrons. Except in Ga-rich films with no In, such forms nearly always lie over their site's form at +1 in HSE06, even with the Fermi level at the conduction edge.", "The film doesn't go back once this defect is undone, so its changes include a lasting rearrangement."], "nuclei": [{"nucleus": "²H of atom 170", "is": "an H on metal", "neighbours_(and_how_many_O_each_metal_has)": "Ga at 1.64 Å (4 O), In at 2.34 Å (2 O); nearest O at 2.60 and 2.64 Å", "C_Q_MHz": {"r²SCAN": 0.059, "LAK": 0.062, "HSE06": 0.061}, "η": {"r²SCAN": 0.12, "LAK": 0.13, "HSE06": 0.13}}, {"nucleus": "¹⁷O of atom 143", "is": "the most changed O within 4 Å", "neighbours_(and_how_many_O_each_metal_has)": "Ga at 1.89 Å (4 O), In at 2.14 Å (5 O), In at 2.15 Å (5 O)", "from_the_defect_Å": 2.33, "in_the_perfect_film": "Ga at 1.81 Å (4 O), In at 2.11 Å (5 O), In at 2.13 Å (5 O)", "moved_from_there_Å": 0.36, "in_the_perfect_film_in_r²SCAN": {"C_Q_MHz": 5.01, "η": 0.45}, "C_Q_MHz": {"r²SCAN": 5.97, "LAK": 5.6, "HSE06": 6.15}, "η": {"r²SCAN": 0.45, "LAK": 0.49, "HSE06": 0.43}}, {"nucleus": "⁷¹Ga of atom 42", "is": "the nearest metal to an H on metal", "neighbours": "O at 1.88, 1.89, 1.99 and 2.23 Å; H at 1.64 Å; nearest metal Zn at 2.93 Å", "from_the_defect_Å": 1.64, "in_the_perfect_film": "O at 1.79, 1.83, 1.85 and 1.89 Å; nearest metal Zn at 3.06 Å", "moved_from_there_Å": 0.4, "in_the_perfect_film_in_r²SCAN": {"C_Q_MHz": 13.6, "η": 0.97}, "C_Q_MHz": {"r²SCAN": -25.4, "LAK": -25.7, "HSE06": -26.3}, "η": {"r²SCAN": 0.66, "LAK": 0.65, "HSE06": 0.65}}, {"nucleus": "¹¹⁵In of atom 11", "is": "a metal with a share of the trapped electrons", "neighbours": "O at 2.15 and 2.55 Å; H at 2.34 Å; nearest metal Zn at 2.95 Å", "from_the_defect_Å": 2.34, "in_the_perfect_film": "O at 2.08, 2.09, 2.15, 2.21, 2.27 and 2.37 Å; nearest metal Ga at 3.04 Å", "moved_from_there_Å": 2.97, "s_electrons_gained_in_r²SCAN": 0.42, "in_the_perfect_film_in_r²SCAN": {"C_Q_MHz": 179, "η": 0.62}, "C_Q_MHz": {"r²SCAN": -376, "LAK": -377, "HSE06": -391}, "η": {"r²SCAN": 0.08, "LAK": 0.07, "HSE06": 0.08}}], "other_atoms_within_4_Å": {"columns": "the atom (and its neighbours), its distance from the defect in Å, C_Q in MHz in the perfect film in r²SCAN, the same here in r²SCAN, LAK and HSE06, and η here in r²SCAN", "rows": ["In 7 (5 O) 2.15 158 306 298 321 0.68", "O 104 (In2GaZn, was InGaZn) 2.54 4.55 -3.40 -3.26 -3.52 0.73", "O 109 (Ga2, was InGa2) 2.58 3.61 4.28 3.95 4.50 0.85", "O 147 (InGa2) 2.60 4.85 4.67 4.31 4.91 0.20", "Zn 54 (5 O) 2.62 -25.9 22.0 22.7 22.3 0.37", "O 161 (InGaZn, was In2GaZn) 2.62 3.19 6.20 5.84 6.41 0.42", "In 20 (5 O) 2.64 159 -245 -243 -261 0.56", "O 98 (In2GaZn) 2.78 2.87 3.36 3.26 3.45 0.54", "O 135 (In2GaZn) 2.79 -1.76 -1.11 -0.98 -1.26 0.58", "O 128 (In2Ga) 2.97 4.99 5.69 5.26 5.97 0.72", "In 32 (5 O) 3.14 294 307 302 321 0.84", "O 75 (In2Ga) 3.18 5.10 4.59 4.19 4.79 0.60", "Ga 39 (4 O) 3.32 -11.1 -19.5 -19.4 -20.5 0.34", "O 141 (In3Ga, was In2Ga) 3.37 5.49 -3.34 -3.21 -3.51 0.75", "O 153 (InGaZn) 3.40 5.31 3.92 3.65 4.08 0.44", "O 113 (InGaZn, was In2GaZn) 3.42 1.90 3.38 3.20 3.49 0.28", "In 29 (6 O) 3.44 -100 -137 -135 -144 0.46", "O 123 (InGa2) 3.47 6.10 5.95 5.50 6.20 0.59", "O 119 (InGaZn) 3.53 4.40 4.28 3.96 4.51 0.57", "O 96 (In3) 3.58 5.52 5.93 5.58 6.16 0.03", "O 72 (In2Ga) 3.63 4.37 4.30 4.05 4.53 0.35", "O 90 (InGa2) 3.66 5.17 5.46 5.10 5.73 0.82", "Ga 37 (4 O) 3.67 19.8 18.8 18.9 19.5 0.58", "O 139 (InGa2) 3.80 5.74 5.86 5.46 6.05 0.25", "Ga 44 (5 O) 3.81 10.5 12.4 12.4 12.6 0.47", "Ga 40 (4 O) 3.85 8.1 10.1 10.2 10.5 0.52", "O 140 (In2Ga) 3.85 5.22 4.85 4.54 5.04 0.52", "Ga 38 (4 O) 3.89 -21.2 -19.5 -19.4 -20.3 0.59", "O 154 (In3) 3.94 4.13 2.77 2.61 2.93 0.81", "Zn 65 (4 O) 3.95 28.1 28.5 29.0 28.7 0.23", "O 164 (In2Zn) 3.95 4.52 4.95 4.69 5.17 0.38"]}, "run_times": ["r²SCAN ground state, with core levels and field gradients, in VASP, 2 runs (171 atoms): 810 to 950 s each on 16 vCPUs (AMD EPYC).", "LAK ground state, with core levels and field gradients, in VASP (171 atoms): 766 s on 16 vCPUs (Intel Xeon).", "HSE06 ground state, with core levels and field gradients, in VASP (171 atoms): 4,246 s on 16 vCPUs (AMD EPYC)."]}